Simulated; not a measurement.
{"formula": "LiYbW2O8", "space_group": "P2/c", "property": "magnetic order and moments", "units": {"net spin moment": "μB per formula unit", "spin moment of Yb": "μB"}, "notes": ["An atom's calculated moment is the spin within a sphere whose radius is about 0.4 of its shortest bond. That isn't what is measured: in an ionic crystal it leaves out part of the ion's spin, a tenth in one test. So no difference from a measured moment is worked out.", "A ground state's magnetic order is among collinear orders.", "A ground state's net spin moment is of the spins alone.", "A ground state's spin moment of Yb is of the spin within an atomic sphere.", "A hybrid's magnetic order is among a few collinear orders from r²SCAN's search.", "The starting structure is a calculated one from the Materials Project, with 24 atoms in the primitive cell.", "The ground states with a U are in PBE+U (U = 6.2 eV on W).", "Each ground state has the lowest of a few collinear magnetic orders, which needn't be the real crystal's.", "A method without structure_from relaxed the crystal itself. Its time sums all of its runs on this crystal, with any search of magnetic orders. A method with structure_from starts from that ground state, whose runs its time leaves out, and so does one with relaxed_again_from, which then relaxes the crystal by its own method. Runs on elements and free atoms, which many crystals share, are mostly left out too. Machines differ, so like runs' times can differ severalfold. K-points are counted before symmetry."], "notes_on_several_methods": [{"methods": ["LDA", "PBE", "PBEsol", "revPBE", "RPBE", "PBE+D3", "revPBE+D3"], "note": "The ground state's runs didn't search the filling of the open d or f shell, so a state of lower energy, perhaps with a gap, may have been missed."}], "calculated": {"the local density approximation": [{"method": "LDA", "program": "dft", "values": {"magnetic order": "ferromagnetic", "net spin moment": 1.0, "spin moment of Yb": 0.82}, "vCPU_hours": 9.6, "longest_run": "LDA single point (96 atoms, 108 k-points, spin-polarised): 9.4 min on 32 vCPUs (AMD EPYC)"}], "GGAs": [{"method": "BLYP", "program": "dft", "qualified_as": {"magnetic order": "undecided", "net spin moment": "in its own antiferromagnetic order"}, "caution": "Some of these results are doubtful; see the notes after them.", "values": {"magnetic order": "antiferromagnetic", "net spin moment": 0.0, "spin moment of Yb": 0.82}, "vCPU_hours": 11, "longest_run": "BLYP relaxation (48 atoms, 36 k-points, spin-polarised, 7 steps): 6.3 min on 16 vCPUs (AMD EPYC)", "notes_on_the_results": {"notes": ["In our runs on such 4f spins, the parallel order and the best opposed one mostly lie within a few meV, so a difference this large probably comes from another filling of the 4f orbitals. It isn't counted as a coupling of the spins, and the order is in doubt."]}}, {"method": "PBE", "program": "dft", "values": {"magnetic order": "ferromagnetic", "net spin moment": 1.0, "spin moment of Yb": 0.81}, "vCPU_hours": 6.5, "longest_run": "PBE relaxation (24 atoms, 120 k-points, spin-polarised, 7 steps): 6.0 min on 16 vCPUs (Intel Xeon)"}, {"method": "PBEsol", "program": "dft", "values": {"magnetic order": "ferromagnetic", "net spin moment": 1.0, "spin moment of Yb": 0.82}, "vCPU_hours": 54, "longest_run": "PBEsol single point (96 atoms, 128 k-points, spin-polarised): 87 min on 32 vCPUs (Intel Xeon)"}, {"method": "revPBE", "program": "dft", "values": {"magnetic order": "ferromagnetic", "net spin moment": 1.0, "spin moment of Yb": 0.8}, "vCPU_hours": 11, "longest_run": "revPBE relaxation (24 atoms, 120 k-points, spin-polarised, 12 steps): 9.4 min on 16 vCPUs (Intel Xeon)"}, {"method": "RPBE", "program": "dft", "values": {"magnetic order": "ferromagnetic", "net spin moment": 1.0, "spin moment of Yb": 0.79}, "vCPU_hours": 9.0, "longest_run": "RPBE single point (48 atoms, 160 k-points, spin-polarised): 5.2 min on 16 vCPUs (AMD EPYC)"}], "GGAs with dispersion forces": [{"method": "PBE+D3", "program": "dft", "values": {"magnetic order": "ferromagnetic", "net spin moment": 1.0, "spin moment of Yb": 0.82}, "vCPU_hours": 6.1, "longest_run": "PBE+D3 single point (48 atoms, 180 k-points, spin-polarised): 2.8 min on 16 vCPUs (AMD EPYC)"}, {"method": "revPBE+D3", "program": "dft", "values": {"magnetic order": "ferromagnetic", "net spin moment": 1.0, "spin moment of Yb": 0.82}, "vCPU_hours": 7.0, "longest_run": "revPBE+D3 relaxation (24 atoms, 120 k-points, spin-polarised, 9 steps): 2.6 min on 16 vCPUs (AMD EPYC)"}], "meta-GGAs": [{"method": "r²SCAN", "program": "dft", "qualified_as": {"magnetic order": "undecided"}, "values": {"magnetic order": "ferromagnetic", "net spin moment": 1.0, "spin moment of Yb": 0.94}, "vCPU_hours": 30, "longest_run": "r²SCAN relaxation (48 atoms, 36 k-points, spin-polarised, 9 steps): 20 min on 32 vCPUs (AMD EPYC)"}, {"method": "r²SCAN+D3", "program": "dft", "qualified_as": {"magnetic order": "undecided"}, "values": {"magnetic order": "ferromagnetic", "net spin moment": 1.0, "spin moment of Yb": 0.94}, "vCPU_hours": 44, "longest_run": "r²SCAN+D3 relaxation (48 atoms, 36 k-points, spin-polarised, 17 steps): 34 min on 32 vCPUs (AMD EPYC)"}, {"method": "r²SCAN+D4", "program": "dft", "qualified_as": {"magnetic order": "undecided", "net spin moment": "in its own antiferromagnetic order"}, "caution": "Some of these results are doubtful; see the notes after them.", "values": {"magnetic order": "antiferromagnetic", "net spin moment": 0.0, "spin moment of Yb": 0.94}, "vCPU_hours": 19, "longest_run": "r²SCAN+D4 relaxation (48 atoms, 36 k-points, spin-polarised, 9 steps): 10 min on 16 vCPUs (AMD EPYC)", "notes_on_the_results": {"notes": ["In our runs on such 4f spins, the parallel order and the best opposed one mostly lie within a few meV, so a difference this large probably comes from another filling of the 4f orbitals. It isn't counted as a coupling of the spins, and the order is in doubt."]}}, {"method": "r²SCAN+rVV10", "program": "dft", "qualified_as": {"magnetic order": "undecided", "net spin moment": "in its own antiferromagnetic order"}, "caution": "Some of these results are doubtful; see the notes after them.", "values": {"magnetic order": "antiferromagnetic", "net spin moment": 0.0, "spin moment of Yb": 0.94}, "vCPU_hours": 26, "longest_run": "r²SCAN+rVV10 relaxation (48 atoms, 40 k-points, spin-polarised, 14 steps): 17 min on 16 vCPUs (AMD EPYC)", "notes_on_the_results": {"notes": ["The order that is lowest in the list has no final run to set against this one, so the pattern of the opposed spins is in doubt.", "In our runs on such 4f spins, the parallel order and the best opposed one mostly lie within a few meV, so a difference this large probably comes from another filling of the 4f orbitals. It isn't counted as a coupling of the spins, and the order is in doubt."]}}], "functionals with a Hubbard U": [{"method": "PBE+U", "program": "dft", "values": {"magnetic order": "ferromagnetic", "net spin moment": 1.0, "spin moment of Yb": 0.82}, "vCPU_hours": 12, "longest_run": "PBE+U single point (48 atoms, 36 k-points, spin-polarised, light settings): 10 min on 16 vCPUs (Intel Xeon)"}], "hybrid functionals": [{"method": "B3LYP", "program": "dft", "qualified_as": {"magnetic order": "undecided"}, "values": {"magnetic order": "ferromagnetic", "net spin moment": 1.0, "spin moment of Yb": 0.98}, "vCPU_hours": 149, "longest_run": "B3LYP relaxation (48 atoms, 8 k-points, spin-polarised, 11 steps): 2.2 h on 32 vCPUs (AMD EPYC)"}, {"method": "HSE06", "program": "dft", "qualified_as": {"magnetic order": "undecided"}, "values": {"magnetic order": "ferromagnetic", "net spin moment": 1.0, "spin moment of Yb": 0.98}, "vCPU_hours": 105, "longest_run": "HSE06 relaxation (48 atoms, 8 k-points, spin-polarised, 8 steps): 96 min on 32 vCPUs (AMD EPYC)"}, {"method": "HSE06+D3", "program": "dft", "qualified_as": {"magnetic order": "undecided", "net spin moment": "in its own antiferromagnetic order"}, "values": {"magnetic order": "antiferromagnetic", "net spin moment": 0.0, "spin moment of Yb": 0.98}, "vCPU_hours": 162, "longest_run": "HSE06+D3 relaxation (48 atoms, 12 k-points, spin-polarised, 8 steps): 2.1 h on 32 vCPUs (Intel Xeon)"}, {"method": "HSEsol", "program": "dft", "qualified_as": {"magnetic order": "undecided"}, "values": {"magnetic order": "ferromagnetic", "net spin moment": 1.0, "spin moment of Yb": 0.98}, "vCPU_hours": 122, "longest_run": "HSEsol relaxation (48 atoms, 8 k-points, spin-polarised, 8 steps): 93 min on 32 vCPUs (AMD EPYC)"}, {"method": "PBE0", "program": "dft", "qualified_as": {"magnetic order": "undecided"}, "values": {"magnetic order": "ferromagnetic", "net spin moment": 1.0, "spin moment of Yb": 0.99}, "vCPU_hours": 104, "longest_run": "PBE0 relaxation (48 atoms, 8 k-points, spin-polarised, 8 steps): 84 min on 32 vCPUs (AMD EPYC)"}, {"method": "r²SCAN0", "program": "dft", "qualified_as": {"magnetic order": "undecided"}, "values": {"magnetic order": "ferromagnetic", "net spin moment": 1.0, "spin moment of Yb": 0.99}, "vCPU_hours": 110, "longest_run": "r²SCAN0 relaxation (48 atoms, 8 k-points, spin-polarised, 8 steps): 1.7 h on 32 vCPUs (Intel Xeon)"}, {"method": "r²SCANh", "program": "dft", "qualified_as": {"magnetic order": "undecided"}, "values": {"magnetic order": "ferromagnetic", "net spin moment": 1.0, "spin moment of Yb": 0.98}, "vCPU_hours": 69, "longest_run": "r²SCANh relaxation (48 atoms, 8 k-points, spin-polarised, 6 steps): 30 min on 32 vCPUs (AMD EPYC)"}]}}